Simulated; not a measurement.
{"series": "Capture at the levels of B_Al–C_N in wurtzite AlN", "what_changes": "the charge", "about": "These values are gathered from the members' own records, and the series may have further members that aren't given here. A pair of members is compared in the methods that have both. The methods disagree on it if two put it in opposite orders, each by more than any stated margin, and it's otherwise too close to tell if one is within that margin. Signs are counted likewise. A percentage is null where the mean size is within the margin. Agreement between methods doesn't show that they're right.", "quantities": [{"quantity": "the level above the valence band, in eV", "methods_and_checks": ["DFT, in supercells of 120 to 224 sites, with the screened hybrid HSE06, r²SCAN with 1/ε∞ of exact exchange (DD-r²SCAN), the middle-range hybrid HISS and plain r²SCAN. Each has its own band edges and its own curves, along the line between the two charges' minima. A small v is a vacancy. HSE06's levels passed their lab check, missing 55 measured ones, mostly in Si, Ge and GaN, by 0.13 eV on average (10% of the gap), while HISS's and r²SCAN's failed it. HSE06's differences within a host missed by 0.14 eV, nearly their own mean size, its only three in oxides were about 0.4 eV too shallow, and no gate oxide or silicon nitride was checked."], "members": [{"member": "(+3/+2)", "note": "Its own record has further notes. In B_Al–C_N(+2), C has left its site.", "HSE06": 0.98, "DD-r²SCAN": 1.38, "HISS": 1.42, "r²SCAN": 0.34}, {"member": "(+2/+1)", "note": "+1 is never the stable charge. Its own record has further notes. In B_Al–C_N(+2), C has left its site.", "HSE06": 1.16, "DD-r²SCAN": 1.56, "HISS": 1.65, "r²SCAN": 0.38}, {"member": "(+1/0)", "note": "+1 is never the stable charge.", "HSE06": 1.11, "DD-r²SCAN": 1.62, "HISS": 1.58, "r²SCAN": 0.6}, {"member": "(0/-1)", "HSE06": 1.98, "DD-r²SCAN": 2.55, "HISS": 2.49, "r²SCAN": 1.51}], "agreement": {"margin": 0.03, "all methods": {"on_each_member's_sign": {"agree": 4, "disagree": 0}, "on_each_pair's_order": {"agree": 5}}, "DD-r²SCAN against HSE06": {"on_each_member's_sign": {"agree": 4, "disagree": 0}, "on_each_pair's_order": {"agree": 5}, "mean_difference": 0.47, "mean_absolute_difference_as_percent_of_the_mean_size": 35.9, "mean_absolute_difference_in_changes_between_members_as_percent_of_their_mean_size": 20.3}, "HISS against HSE06": {"on_each_member's_sign": {"agree": 4, "disagree": 0}, "on_each_pair's_order": {"agree": 6, "disagree": 0}, "mean_difference": 0.478, "mean_absolute_difference_as_percent_of_the_mean_size": 36.5, "mean_absolute_difference_in_changes_between_members_as_percent_of_their_mean_size": 7.5}, "r²SCAN against HSE06": {"on_each_member's_sign": {"agree": 4, "disagree": 0}, "on_each_pair's_order": {"agree": 5}, "mean_difference": -0.6, "mean_absolute_difference_as_percent_of_the_mean_size": 45.9, "mean_absolute_difference_in_changes_between_members_as_percent_of_their_mean_size": 34.8}}}, {"quantity": "the mean of the two charges' relaxation energies, in eV", "methods_and_checks": ["DFT, in supercells of 120 to 224 sites, with the screened hybrid HSE06, r²SCAN with 1/ε∞ of exact exchange (DD-r²SCAN), the middle-range hybrid HISS and plain r²SCAN. Each has its own band edges and its own curves, along the line between the two charges' minima. A small v is a vacancy. These missed their lab check: 20 in HSE06, mostly in GaN, were too large by 0.17 eV on average (53% of their mean), as an offset and not a factor, though changes within a host were good to 28%."], "members": [{"member": "(+3/+2)", "note": "Its own record has further notes. In B_Al–C_N(+2), C has left its site.", "HSE06": 1.24, "DD-r²SCAN": 1.32, "HISS": 1.38, "r²SCAN": 1.15}, {"member": "(+2/+1)", "note": "+1 is never the stable charge. Its own record has further notes. In B_Al–C_N(+2), C has left its site. HSE06's, DD-r²SCAN's, HISS's and r²SCAN's rest on an extended curve.", "HSE06": 2.64, "DD-r²SCAN": 2.77, "HISS": 2.95, "r²SCAN": 2.48}, {"member": "(+1/0)", "note": "+1 is never the stable charge.", "HSE06": 0.84, "DD-r²SCAN": 0.91, "HISS": 0.98, "r²SCAN": 0.74}, {"member": "(0/-1)", "HSE06": 0.79, "DD-r²SCAN": 0.85, "HISS": 0.88, "r²SCAN": 0.75}], "agreement": {"margin": 0.03, "all methods": {"on_each_member's_sign": {"agree": 4, "disagree": 0}, "on_each_pair's_order": {"agree": 5, "disagree": 0}}, "DD-r²SCAN against HSE06": {"on_each_member's_sign": {"agree": 4, "disagree": 0}, "on_each_pair's_order": {"agree": 6, "disagree": 0}, "mean_difference": 0.085, "mean_absolute_difference_as_percent_of_the_mean_size": 6.2, "mean_absolute_difference_in_changes_between_members_as_percent_of_their_mean_size": 3.7}, "HISS against HSE06": {"on_each_member's_sign": {"agree": 4, "disagree": 0}, "on_each_pair's_order": {"agree": 6, "disagree": 0}, "mean_difference": 0.17, "mean_absolute_difference_as_percent_of_the_mean_size": 12.3, "mean_absolute_difference_in_changes_between_members_as_percent_of_their_mean_size": 11.1}, "r²SCAN against HSE06": {"on_each_member's_sign": {"agree": 4, "disagree": 0}, "on_each_pair's_order": {"agree": 5, "disagree": 0}, "mean_difference": -0.0975, "mean_absolute_difference_as_percent_of_the_mean_size": 7.1, "mean_absolute_difference_in_changes_between_members_as_percent_of_their_mean_size": 6.2}}}, {"quantity": "the classical barrier to capturing a hole, in eV, where the level is in the gap and the curves give one under 2.5", "methods_and_checks": ["DFT, in supercells of 120 to 224 sites, with the screened hybrid HSE06, r²SCAN with 1/ε∞ of exact exchange (DD-r²SCAN), the middle-range hybrid HISS and plain r²SCAN. Each has its own band edges and its own curves, along the line between the two charges' minima. A small v is a vacancy. These missed their lab check: half of 16 in HSE06 were 0.12 to 2.3 eV where the measured activation energy is under 0.09, so a high one doesn't show that the real capture is slow."], "members": [{"member": "(+3/+2)", "note": "Its own record has further notes. In B_Al–C_N(+2), C has left its site.", "HSE06": 0.02, "DD-r²SCAN": 0.0, "HISS": 0.0}, {"member": "(+2/+1)", "note": "+1 is never the stable charge. Its own record has further notes. In B_Al–C_N(+2), C has left its site."}, {"member": "(+1/0)", "note": "+1 is never the stable charge.", "HSE06": 0.04, "r²SCAN": 0.0}, {"member": "(0/-1)", "note": "HSE06's, DD-r²SCAN's, HISS's and r²SCAN's rest on an extended curve."}]}]}